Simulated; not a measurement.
{"formula": "Sr2InIrO6", "space_group": "P2_1/c", "property": "surface energy and band edges", "of": {"face": "(0 0 1)", "terminations": ["2 O, with InIr at 0.31 Å beneath it as cut", "Sr2O2, with 2 O at 1.71 Å beneath it as cut"]}, "method": {"name": "r²SCAN on a slab, with HSE06 for the band edges that are marked so", "program": "dft", "known_error": "Magnets with a gap are untested, and on ten faces of other crystals ionisation energies were on average 0.8 eV too low in r²SCAN and 0.4 eV off in HSE06, and up to 1.7 and 1.1 too low."}, "notes": ["The slab was started in the crystal's magnetic order, and no other was tried at the face.", "The moments are sizes, for each element's outermost atoms, however deep those lie. Each is within a sphere whose radius is about 0.4 of its atom's shortest bond, so a change in that bond at the face changes the value by that alone.", "The cut breaks 18.5 Sr–O (2.50 to 2.86 Å), 3.1 In–O (2.13 Å) and 3.1 Ir–O (2.00 Å) bonds per nm², for the two new faces together.", "The slab's two sides differ, so its energy and stress are their means, and any pair of numbers is in the order of the terminations.", "The slab's atoms weren't shaken in DFT, so any distortion that orders the orbitals at the face may have been missed. In our tests with a U on six faces whose ions have a choice of orbitals, shaking lowered two surface energies, by 12 and 23%.", "The slab is bare and stoichiometric. A learned potential (PET-OMat) chose its cut and starting positions, from which r²SCAN relaxed it, with its middle held. A reconstruction may have been missed.", "The values leave out spin–orbit coupling.", "The remaining notes are on the crystal's structure and ground state.", "The magnetic orders were compared without spin–orbit coupling, which is strong on Ir, and can change which is lowest.", "r²SCAN can choose the wrong magnetic order, or give one to a crystal that really has none."], "caution": "The crystal's structure or ground state is in some doubt; see the notes after the results.", "structure": {"cell": {"a": 5.687, "b": 5.718, "c": 9.832, "beta": 124.75}, "sites": [["Sr", "4e", 0.2568, 0.033, 0.751], ["In", "2a", 0, 0, 0], ["Ir", "2d", 0.5, 0, 0.5], ["O", "4e", 0.1863, 0.0202, 0.2589], ["O", "4e", 0.2673, 0.702, 0.0343], ["O", "4e", 0.3369, 0.2233, 0.0429]], "relaxed_in": "r²SCAN", "starting_structure": "a calculated one from the Alexandria database", "slab": {"atoms": 120, "thickness_A": 24.2, "surface_cell": {"a": 8.07, "b": 8.06, "gamma": 89.7}}}, "values": {"mean_surface_energy_J_per_m2": 1.26, "ionisation_energy_eV": [4.59, 2.94], "electron_affinity_eV": [4.34, 2.69], "ionisation_energy_hse06_eV": [5.25, 3.81], "electron_affinity_hse06_eV": [3.79, 2.34], "mean_tensile_surface_stress_averaged_over_directions_N_per_m": 0.9, "outer_atoms_move_out_from_slab_middle_A": [{"O": {"least": -0.57, "greatest": 0.13}}, {"O": -0.01, "Sr": -0.22}], "moment_within_spheres_of_topmost_atoms_μB": [{"Ir": 0.72}, {"Ir": 0.82}], "their_moment_within_spheres_in_the_crystal_μB": [{"Ir": 0.81}, {"Ir": 0.83}]}, "ground_state": {"method": "r²SCAN", "program": "dft", "energy_above_hull_meV_per_atom": 4, "magnetic_order": "antiferromagnetic"}, "notes_on_the_results": {"notes": ["The remaining notes are on the crystal's structure and ground state.", "The ground state's band edges weren't searched for again with spin–orbit coupling, so its gap with that may be too wide.", "Without a U, the gap in r²SCAN of a compound with moments on an open d shell can be several times too narrow.", "By the formula's charges, its Ir has four 5d electrons, and in an octahedron spin–orbit coupling usually leaves such an ion with no moment (J = 0). So the real crystal may well have no moments on Ir, and no order of them. In our tests K₂OsBr₆ and Ba₂YIrO₆ kept their moments even with the coupling, though both are really non-magnetic (Warzanowski et al., doi:10.1103/PhysRevB.108.125120, 2023; and Hammerath et al., arXiv:1707.06027, 2017)."]}, "run_times": {"this_property": ["The learned potential PET-OMat, first guess at the structure, which DFT may not use (40 atoms): 11 s on 4 vCPUs (AMD EPYC).", "The learned potential PET-OMat, screening and relaxations of candidate slabs, 4 runs: from 2.9 min (at most 96 atoms, 1 face) to 17 min (at most 200 atoms, 8 faces) on 16 vCPUs (AMD EPYC), summing to 30 min.", "r²SCAN single point, 19 runs (spin-polarised): from 28 s (40 atoms, 72 k-points) to 19 min (200 atoms, 9 k-points, cell with vacuum) on 16 vCPUs, summing to 87 min.", "r²SCAN single point, 3 runs (200 atoms, 25 k-points, spin-polarised, cell with vacuum): 23 to 34 min each on 32 vCPUs (Intel Xeon), summing to 83 min.", "r²SCAN relaxation in a fixed cell, 10 runs (spin-polarised, cell with vacuum): from 3.5 min (120 atoms, 4 k-points, 7 steps) to 11 min (120 atoms, 16 k-points, 5 steps) on 16 vCPUs, summing to 66 min.", "r²SCAN relaxation in a fixed cell, 2 runs (200 atoms, 16 k-points, spin-polarised, cell with vacuum, 7 steps): 17 to 41 min each on 32 vCPUs.", "r²SCAN single point with band energies, 2 runs (200 atoms, 25 k-points, bands at 14 k-points, spin-polarised, cell with vacuum): 23 to 24 min each on 32 vCPUs (AMD EPYC).", "r²SCAN single point with band energies, 5 runs (spin-polarised): from 15 s (40 atoms, 16 k-points, bands at 1 k-point) to 12 min (120 atoms, 16 k-points, bands at 20 k-points, cell with vacuum) on 16 vCPUs, summing to 33 min.", "HSE06 single point with band energies (40 atoms, 16 k-points, bands at 1 k-point, spin-polarised): 73 s on 32 vCPUs (AMD EPYC).", "HSE06 single point (120 atoms, 4 k-points, spin-polarised, cell with vacuum): 21 min on 32 vCPUs (Intel Xeon).", "HSE06 single point, 4 runs (4 k-points, spin-polarised, cell with vacuum): from 5.7 min (80 atoms) to 16 min (120 atoms) on 16 vCPUs, summing to 37 min.", "Together these used 179 vCPU-hours.", "These runs were for 5 cuts of its faces together."]}}